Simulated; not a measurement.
{"formula": "CaRh4As12", "space_group": "Im-3", "property": "Bader charges", "method": {"name": "r²SCAN, with Bader's analysis of the density", "program": "our DFT code", "known_error": "In our tests on over 100 crystals, our DFT code's and VASP's mean charges of an element differed by 0.01 e in the median, and by about 0.3 e at most, in perchlorates, where our DFT code's match a calculation with all the electrons."}, "notes": ["A Bader charge is not an oxidation state: in a salt it's usually smaller, and in an alloy it also counts how the atoms share the space.", "Our own script averages the atoms' charges, and gives any maximum of the density on a bond between two like atoms of a non-metal or metalloid to those atoms.", "Electrons between the atoms, as in an electride, count as an atom's unless the density has a maximum there."], "values": {"mean_charges_e": {"Ca": 1.44, "Rh": -0.17, "As": -0.06}, "mean_basin_volumes_Å3": {"Ca": 14.1, "Rh": 16.9, "As": 19.6}}, "structure": {"cell": {"a": 8.583}, "sites": [["Ca", "2a", 0, 0, 0], ["Rh", "8c", 0.25, 0.25, 0.25], ["As", "24g", 0, 0.1464, 0.3472]], "relaxed_in": "r²SCAN", "starting_structure": "a calculated one from the Alexandria database"}, "ground_state": {"method": "r²SCAN", "program": "our DFT code", "energy_above_hull_meV_per_atom": 62, "magnetic_order": "none"}, "run_times": {"this_property": ["Our DFT code, r²SCAN single point with Bader charges (17 atoms, 256 k-points): 44 s on 4 vCPUs (Intel Xeon)."]}}